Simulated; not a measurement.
{"formula": "C12H11ClN4O", "space_group": "P-1", "property": "orbital make-up of the electronic states", "method": {"name": "r²SCAN+rVV10, with Löwdin's projections of the states", "program": "our DFT code", "known_error": "In our tests on 61 crystals, our DFT code and VASP agreed within 0.05 eV on a centre and 1 point on a share nine times in ten, but another choice of orbitals often changes a share by 10 to 60% of itself, and typically moves a centre by 0.1 eV, or by 0.3 for an early metal's d and 0.7 for a metal's p."}, "notes": ["Our DFT code projects the states on free atoms' orbitals, made orthogonal by Löwdin's method, and our own script averages over energy, so counts and shares are approximate.", "A shell's centre is the mean energy of the middle 80% of its filled states, over all its element's atoms, and its marks are the means around their 10% and 90% points. Its count includes its share of the bonds, so a formally empty shell has one too.", "What a shell has below the lowest energy that is counted, as in the 2s bands of N, O and F, is left out, so its count can be short.", "Energies are from the valence-band top, and states are counted down to −12 eV. A shell may have gaps between its marks, so its centre is a mean and needn't be a level. Weight in a distant band can pull a mark far out, and the centre too.", "The shares of the highest filled and the lowest empty state are means over any states that are degenerate with them. Those within 0.3 eV can differ, since a flatter band nearby can outweigh that state.", "The rest of the states lies in shells that aren't named, such as most elements' outer s, or in no orbital, as between the atoms.", "The remaining notes are on the crystal's structure and ground state.", "In a crystal of molecules, the gap in r²SCAN+rVV10 was typically 35 to 45% narrower than by G₀W₀ in our tests."], "structure": {"cell": {"a": 7.037, "b": 7.991, "c": 10.477, "alpha": 84.51, "beta": 82.93, "gamma": 78.88}, "sites": [["C", "2i", 0.0043, 0.1225, 0.1194], ["C", "2i", 0.0689, 0.2299, 0.018], ["C", "2i", 0.0641, 0.6646, 0.056], ["C", "2i", 0.1941, 0.8812, 0.8522], ["C", "2i", 0.2504, 0.3147, 0.4155], ["C", "2i", 0.262, 0.666, 0.0273], ["C", "2i", 0.263, 1.0008, 0.7437], ["C", "2i", 0.2712, 0.7898, 0.3759], ["C", "2i", 0.3266, 0.7743, 0.926], ["C", "2i", 0.3901, 0.3525, 0.591], ["C", "2i", 0.4364, 0.7562, 0.4482], ["C", "2i", 0.4388, 0.8276, 0.5696], ["H", "2i", 0.0258, 0.5633, 0.6075], ["H", "2i", 0.0136, 0.5817, 0.1356], ["H", "2i", 0.0861, 0.2967, 0.2732], ["H", "2i", 0.1078, 0.0367, 0.1754], ["H", "2i", 0.1631, 0.9557, 0.5673], ["H", "2i", 0.1578, 0.1202, 0.7388], ["H", "2i", 0.2236, 0.2299, -0.0053], ["H", "2i", 0.2896, 0.7239, 0.2862], ["H", "2i", 0.366, 0.5827, 0.0841], ["H", "2i", 0.4041, 0.0276, 0.7597], ["H", "2i", 0.4809, 0.776, 0.9027], ["O", "2i", 0.1154, 0.8844, 0.4068], ["N", "2i", 0.0934, 0.3576, 0.3519], ["N", "2i", 0.2364, 0.391, 0.5288], ["N", "2i", 0.2809, 0.9319, 0.6183], ["N", "2i", 0.4047, 0.2078, 0.3651], ["Cl", "2i", 0.3653, 0.4517, 0.7356]], "relaxed_in": "r²SCAN+rVV10", "starting_structure": "a measured one from the Crystallography Open Database"}, "values": {"filled_shells": {"C 2p": {"electrons_per_atom": 2.6, "centre_eV": -5.0, "lower_mark_eV": -9.4, "upper_mark_eV": -0.9}, "H 1s": {"electrons_per_atom": 0.6, "centre_eV": -5.95, "lower_mark_eV": -9.9, "upper_mark_eV": -2.6}, "O 2p": {"electrons_per_atom": 4.6, "centre_eV": -3.32, "lower_mark_eV": -6.7, "upper_mark_eV": -0.4}, "N 2p": {"electrons_per_atom": 3.8, "centre_eV": -4.47, "lower_mark_eV": -10.0, "upper_mark_eV": -0.5}, "Cl 3p": {"electrons_per_atom": 5.1, "centre_eV": -3.43, "lower_mark_eV": -6.8, "upper_mark_eV": -1.9}}, "shares_within_0.3_eV_of_the_valence_band_top_percent": {"N 2p": 48, "C 2p": 38, "O 2p": 10, "H 1s": 1, "Cl 3p": 1, "the rest": 2}, "shares_within_0.3_eV_of_the_conduction_band_bottom_percent": {"C 2p": 62, "O 2p": 18, "N 2p": 13, "Cl 3p": 2, "H 1s": 1, "the rest": 4}, "shares_of_the_highest_filled_state_percent": {"N 2p": 52, "C 2p": 34, "O 2p": 10, "Cl 3p": 1, "H 1s": 1, "the rest": 2}, "shares_of_the_lowest_empty_state_percent": {"C 2p": 62, "O 2p": 18, "N 2p": 13, "Cl 3p": 2, "H 1s": 1, "the rest": 4}}, "ground_state": {"method": "r²SCAN+rVV10", "program": "our DFT code", "energy_above_hull_meV_per_atom": 227, "magnetic_order": "none"}, "run_times": {"this_property": ["Our DFT code, r²SCAN+rVV10 single point with density of states (58 atoms, 48 k-points, 336-point k-mesh for the density of states): 2.4 min on 16 vCPUs (Intel Xeon)."]}}